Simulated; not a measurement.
{"formula": "Mg5Ni6Si", "space_group": "Immm", "property": "optical response and colour of a metal", "method": {"name": "r²SCAN", "program": "dft", "known_error": "In our tests on 21 metals, its reflectance near 633 nm missed the measured one by 4 percentage points in the median, but by 19 to 28 in copper, TiN and AuAl₂, and in an earlier test by 38 in VN."}, "notes": ["The spectrum is that of independent particles, without local fields or spin–orbit coupling. The free electrons' damping isn't calculated, but taken as 0.1 eV. The transitions between bands are smeared by 0.1 eV, and their lifetimes, which would smooth peaks and dips, are left out.", "A reflectance is a flat surface's at normal incidence, and the colour is that of its mirror reflection in daylight. They and ε are means over polarisations. The film is free-standing and has that mean ε, and the sunlight is AM1.5G. The sphere is far smaller than the wavelength, and a value for a range is a mean over photon energy.", "The lowest plasmon is taken as the first energy at which ε₁ rises through zero with an ε₂ under 2, or under 5 if that zero is sharp. The strongest peak of energy loss can lie far higher. Over 8 eV ε₁ often grazes zero, so the plasmon can be many eV wide, and another zero could have counted. Its energy hasn't been tested against measurement."], "structure": {"cell": {"a": 4.207, "b": 5.94, "c": 12.64}, "sites": [["Mg", "2a", 0, 0, 0], ["Mg", "4i", 0, 0, 0.32], ["Mg", "4j", 0.5, 0, 0.163], ["Ni", "4h", 0, 0.2144, 0.5], ["Ni", "8l", 0, 0.2728, 0.1516], ["Si", "2d", 0.5, 0, 0.5]], "relaxed_in": "r²SCAN", "starting_structure": "a calculated one from the Alexandria database"}, "values": {"unscreened_plasma_energy_of_free_electrons_eV": 5.3, "least_unscreened_plasma_energy_over_polarisations_eV": 5.02, "polarisation_of_plasmon_and_onset": "along a", "lowest_plasmon_eV": 15.11, "interband_onset_eV": null, "reflectance_percent": {"450 nm": 46, "550 nm": 48, "633 nm": 55, "650 nm": 56}, "permittivity_at_633_nm": {"ε1": -4.7, "ε2": 12}, "interband_ε2": {"0.5 eV": 54, "0.75 eV": 25, "1 eV": 20, "1.25 eV": 16, "1.5 eV": 14, "2 eV": 12, "3 eV": 10, "5 eV": 5.1}, "plasmonic_quality_−ε1/ε2_at_633_nm": 0.39, "colour_CIELAB": {"L*": 76, "a*": 5, "b*": 3, "C*": 6}, "sunlight_absorbed_by_an_opaque_piece_percent": 37, "daylight_through_a_10_nm_film_percent": 37, "width_of_hyperbolic_range_eV": 0.0, "absorption_of_a_small_sphere_in_water_um2_per_um3": {"400 to 700 nm": 23, "700 to 1350 nm": 6.6}, "mean_interband_ε2_from_800_to_2500_nm": 22}, "ground_state": {"method": "r²SCAN", "program": "dft", "energy_above_hull_meV_per_atom": 86, "magnetic_order": "none"}, "notes_on_the_results": {"notes": ["The free electrons' plasma energy is 5.30 eV (5.6 along a, 5.3 along b and 5.0 along c). The plasmon is given for light polarised along a, where the crystal conducts best. That polarisation's ε₁ first rises through zero at 2.32 eV, but with an ε₂ of 10 that is too damped to count as a plasmon. The lowest zero that is sharp, or has little loss, is the plasmon at 15.11 eV.", "For light polarised along a, the ε₂ of the transitions between bands is already over 1 at 0.3 eV, the lowest energy that is looked at, so no onset is given. A clear window, in which it stays under 1 just above the plasmon, is looked for only where the plasmon lies under 5 eV.", "At 633 nm, depending on the polarisation, it reflects 52% along a, 57% along b and 55% along c, a contrast of 6 points by the unrounded values.", "The absorption of a small sphere of it in water has no strong, clear peak between 0.5 and 5 eV, but rises to 99 μm² per μm³ by 5 eV. The sphere's plasmon needs ε₁ near −3.5 and a small ε₂.", "From 2.99 eV to 3.48 eV, ε₁ is negative for one polarisation and positive for another, and that is the widest of several such stretches. But to count as hyperbolic it has to be larger in size than ε₂ in both, and no such range is 0.05 eV wide. Within that stretch it comes nearest at 3.36 eV, where ε is 0.32 + 12i along a, −0.52 + 11i along b and 0.35 + 10i along c."]}, "run_times": {"this_property": ["r²SCAN single point with independent-particle optics (12 atoms, 432 k-points, 165 bands, k·p interpolation between the k-points): 4.7 min on 4 vCPUs (Intel Xeon)."]}}